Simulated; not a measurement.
{"formula": "Cs2ZnGe3S8", "space_group": "P2_1/c", "property": "the band gap as a Kohn–Sham gap plus an explicit derivative discontinuity", "method": {"name": "the GLLB-SC potential, starting from the crystal as relaxed in r²SCAN+rVV10", "program": "GPAW 26.7.0", "run_in": "GLLB-SC", "in_general": "Kuisma and colleagues' potential (2010) models exact exchange, and jumps when an electron is added. It runs self-consistently on the ground state's structure, in any antiferromagnetic order, without spin–orbit coupling. Against measured gaps (Tran and Blaha's list, 2017), at measured cells, ours err by 0.35 eV without bias for 29 common s–p semiconductors. They average 0.8 eV too high for 19 wide-gap insulators, and 0.9 too low for four copper(I) compounds. GPAW gives the levels and the discontinuity, and our own scripts find the band edges. Any check in JDFTx uses pseudopotentials from an atomic solver of our own, since it can't read GPAW's files."}, "structure": {"cell": {"a": 7.254, "b": 16.974, "c": 15.147, "beta": 125.58}, "sites": [["Cs", "4e", 0.1738, 0.0588, 0.3909], ["Cs", "4e", 0.2118, 0.6523, 0.4404], ["Zn", "4e", 0.1977, 0.1462, 0.7375], ["Ge", "4e", 0.3107, 0.6467, 0.7697], ["Ge", "4e", 0.4689, 0.0217, 0.1966], ["Ge", "4e", 0.4718, 0.6843, 0.207], ["S", "4e", 0.1984, 0.6453, 0.8757], ["S", "4e", 0.1578, 0.5433, 0.6508], ["S", "4e", 0.157, 0.7501, 0.1521], ["S", "4e", 0.3261, 0.0333, 0.8474], ["S", "4e", 0.317, 0.2358, 0.3357], ["S", "4e", 0.3515, 0.1417, 0.12], ["S", "4e", 0.3463, 0.5638, 0.1297], ["S", "4e", 0.32, 0.1483, 0.6264]], "relaxed_in": "r²SCAN+rVV10", "starting_structure": "a calculated one from the Open Quantum Materials Database"}, "values": {"band_gap_in_GLLB-SC_in_eV": 3.79, "excess_of_the_least_direct_gap_over_the_band_gap_in_GLLB-SC_in_eV": 0.06}, "notes_on_the_results": {"notes": ["Band gap in GLLB-SC, by GPAW, on the structure that r²SCAN+rVV10 gave: 3.79 eV, indirect, from a point near k = (0.42, 0.02, −0.62) to Γ. The least direct gap is 3.85 eV, at Γ. Here k is in the reciprocal axes of the conventional cell.", "The Kohn–Sham levels lie 2.67 eV apart, and the derivative discontinuity raises the empty ones by 1.12 eV.", "Band gap in r²SCAN+rVV10 itself, by our DFT code in the ground state: 2.41 eV, indirect, from a point near k = (0.5, 0, −0.72) to Γ."]}, "run_times": {"this_calculation": ["GPAW, GLLB-SC ground state and band-edge search (56 atoms, 8 k-points): 4.6 h on 16 vCPUs (AMD EPYC)."]}}